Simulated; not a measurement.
{"series": "Au on Ga's site in β-Ga2O3, at each charge, as a scatterer of heat", "what_changes": "the charge", "about": "These values are gathered from the members' own records, and the series may have further members that aren't given here. A pair of members is compared in the methods that have both. The methods disagree on it if two put it in opposite orders, each by more than any stated margin, and it's otherwise too close to tell if one is within that margin. Signs are counted likewise. A percentage is null where the mean size is within the margin. Agreement between methods doesn't show that they're right.", "quantities": [{"quantity": "the thermal resistivity that 1e20 defects per cm³ add at 300 K, in m K/kW", "methods_and_checks": ["Each value is from VASP's force constants in that method, our T-matrix for one defect, and phono3py's Boltzmann equation, with our own sum over the three lowest branches. HSE06 and PBEsol take part of their force constants from r²SCAN, so the three aren't independent. Scattering by free carriers is left out, and for dopants that give them the measured added resistivity is typically four times r²SCAN's. For other impurities r²SCAN's is typically off by a factor of 1.6, either way. Both missed our pass mark of 1.5. Defects nearly always lower the conductivity, so the tally of signs says little here."], "members": [{"member": "a charge of +2", "note": "It's at 4i (0.3412, 0, 0.1853).", "r²SCAN": 9.87, "HSE06": 9.39, "PBEsol": 10.4}, {"member": "a charge of 0", "note": "It's at 4i (0.3412, 0, 0.1853).", "r²SCAN": 13.9, "HSE06": 12.8, "PBEsol": 14.3}], "agreement": {"all methods": {"on_each_member's_sign": {"agree": 2, "disagree": 0}, "on_each_pair's_order": {"agree": 1, "disagree": 0}}, "HSE06 against r²SCAN": {"on_each_member's_sign": {"agree": 2, "disagree": 0}, "on_each_pair's_order": {"agree": 1, "disagree": 0}, "mean_difference": -0.79, "mean_absolute_difference_as_percent_of_the_mean_size": 6.6, "mean_absolute_difference_in_changes_between_members_as_percent_of_their_mean_size": 15.4}, "PBEsol against r²SCAN": {"on_each_member's_sign": {"agree": 2, "disagree": 0}, "on_each_pair's_order": {"agree": 1, "disagree": 0}, "mean_difference": 0.465, "mean_absolute_difference_as_percent_of_the_mean_size": 3.9, "mean_absolute_difference_in_changes_between_members_as_percent_of_their_mean_size": 3.2}}}, {"quantity": "the fall in the conductivity, as a mean over directions, at 300 K with 1e20 defects per cm³, in per cent", "methods_and_checks": ["Each value is from VASP's force constants in that method, our T-matrix for one defect, and phono3py's Boltzmann equation, with our own sum over the three lowest branches. HSE06 and PBEsol take part of their force constants from r²SCAN, so the three aren't independent. Scattering by free carriers is left out, and for dopants that give them the measured added resistivity is typically four times r²SCAN's. For other impurities r²SCAN's is typically off by a factor of 1.6, either way. Both missed our pass mark of 1.5. Defects nearly always lower the conductivity, so the tally of signs says little here."], "members": [{"member": "a charge of +2", "note": "It's at 4i (0.3412, 0, 0.1853).", "r²SCAN": 15.8, "HSE06": 13.4, "PBEsol": 15.1}, {"member": "a charge of 0", "note": "It's at 4i (0.3412, 0, 0.1853).", "r²SCAN": 20.9, "HSE06": 17.4, "PBEsol": 19.8}], "agreement": {"margin": 1.0, "all methods": {"on_each_member's_sign": {"agree": 2, "disagree": 0}, "on_each_pair's_order": {"agree": 1, "disagree": 0}}, "HSE06 against r²SCAN": {"on_each_member's_sign": {"agree": 2, "disagree": 0}, "on_each_pair's_order": {"agree": 1, "disagree": 0}, "mean_difference": -2.95, "mean_absolute_difference_as_percent_of_the_mean_size": 16.1, "mean_absolute_difference_in_changes_between_members_as_percent_of_their_mean_size": 21.6}, "PBEsol against r²SCAN": {"on_each_member's_sign": {"agree": 2, "disagree": 0}, "on_each_pair's_order": {"agree": 1, "disagree": 0}, "mean_difference": -0.9, "mean_absolute_difference_as_percent_of_the_mean_size": 4.9, "mean_absolute_difference_in_changes_between_members_as_percent_of_their_mean_size": 7.8}}}, {"quantity": "the guest's mean stiffness against being moved alone, as a change in per cent from that of the atom that it replaces", "methods_and_checks": ["Each value is from VASP's force constants in that method, our T-matrix for one defect, and phono3py's Boltzmann equation, with our own sum over the three lowest branches. HSE06 and PBEsol take part of their force constants from r²SCAN, so the three aren't independent. Scattering by free carriers is left out, and for dopants that give them the measured added resistivity is typically four times r²SCAN's. For other impurities r²SCAN's is typically off by a factor of 1.6, either way. Both missed our pass mark of 1.5."], "members": [{"member": "a charge of +2", "note": "It's at 4i (0.3412, 0, 0.1853).", "r²SCAN": 172.0, "HSE06": 212.0, "PBEsol": 191.0}, {"member": "a charge of 0", "note": "It's at 4i (0.3412, 0, 0.1853).", "r²SCAN": 75.0, "HSE06": 93.0, "PBEsol": 87.0}], "agreement": {"margin": 2.0, "all methods": {"on_each_member's_sign": {"agree": 2, "disagree": 0}, "on_each_pair's_order": {"agree": 1, "disagree": 0}}, "HSE06 against r²SCAN": {"on_each_member's_sign": {"agree": 2, "disagree": 0}, "on_each_pair's_order": {"agree": 1, "disagree": 0}, "mean_difference": 29.0, "mean_absolute_difference_as_percent_of_the_mean_size": 23.5, "mean_absolute_difference_in_changes_between_members_as_percent_of_their_mean_size": 22.7}, "PBEsol against r²SCAN": {"on_each_member's_sign": {"agree": 2, "disagree": 0}, "on_each_pair's_order": {"agree": 1, "disagree": 0}, "mean_difference": 15.5, "mean_absolute_difference_as_percent_of_the_mean_size": 12.6, "mean_absolute_difference_in_changes_between_members_as_percent_of_their_mean_size": 7.2}}}]}